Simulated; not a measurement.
{"formula": "MnAl2Ge", "space_group": "Cmcm", "property": "band gap", "method": {"name": "HSE06, without phonons or spin–orbit coupling", "program": "dft", "known_error": "In our tests HSE06 closed several narrow gaps, of up to 0.3 eV, and an optical one of 0.75 eV. A zero can also be false where the real crystal has a lower symmetry."}, "notes": ["The remaining notes are on the crystal's structure and ground state.", "r²SCAN can give a metal moments that are too large, or that the real one lacks, and can choose the wrong order."], "caution": "Some of these results are doubtful; see the notes after them.", "values": {"band_gap_eV": 0.0}, "structure": {"cell": {"a": 3.82, "b": 7.846, "c": 7.956}, "sites": [["Mn", "4c", 0, 0.1894, 0.25], ["Al", "8f", 0, 0.1591, 0.5745], ["Ge", "4c", 0, 0.4997, 0.25]], "relaxed_in": "r²SCAN", "starting_structure": "a calculated one from the Alexandria database"}, "ground_state": {"method": "r²SCAN", "program": "dft", "energy_above_hull_meV_per_atom": 103, "band_gap_eV": 0.0, "magnetic_order": "antiferromagnetic"}, "notes_on_the_results": {"notes": ["The moments change markedly in HSE06: one on Mn is 2.89 μB, against 1.91 μB in r²SCAN."]}, "run_times": {"this_property": ["HSE06 single point with band energies (16 atoms, 72 k-points, bands at 11 k-points, spin-polarised): 9.7 min on 16 vCPUs (AMD EPYC).", "HSE06 single point (16 atoms, 72 k-points, spin-polarised): 3.2 min on 16 vCPUs (AMD EPYC).", "Together these used 3.4 vCPU-hours."]}}